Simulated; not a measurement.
{"formula": "Ba2Pd6SnB", "space_group": "R-3m", "property": "Bader charges", "method": {"name": "r²SCAN, with Bader's analysis of the density", "program": "our DFT code", "known_error": "In our tests on over 100 crystals, our DFT code's and VASP's mean charges of an element differed by 0.01 e in the median, and by about 0.3 e at most, in perchlorates, where our DFT code's match a calculation with all the electrons."}, "notes": ["A Bader charge is not an oxidation state: in a salt it's usually smaller, and in an alloy it also counts how the atoms share the space.", "Our own script averages the atoms' charges, and gives any maximum of the density on a bond between two like atoms of a non-metal or metalloid to those atoms.", "Electrons between the atoms, as in an electride, count as an atom's unless the density has a maximum there.", "The values leave out spin–orbit coupling."], "values": {"mean_charges_e": {"Ba": 1.28, "Pd": -0.46, "Sn": 0.11, "B": 0.1}, "mean_basin_volumes_Å3": {"Ba": 25.0, "Pd": 20.9, "Sn": 22.8, "B": 7.2}}, "structure": {"cell": {"a": 6.068, "c": 19.337}, "sites": [["Ba", "6c", 0, 0, 0.2758], ["Pd", "18h", 0.1577, 0.8423, 0.1116], ["Sn", "3a", 0, 0, 0], ["B", "3b", 0, 0, 0.5]], "relaxed_in": "r²SCAN", "starting_structure": "a calculated one from the Alexandria database"}, "ground_state": {"method": "r²SCAN", "program": "our DFT code", "energy_above_hull_meV_per_atom": 38, "magnetic_order": "none"}, "run_times": {"this_property": ["Our DFT code, r²SCAN single point with Bader charges (10 atoms, 448 k-points): 47 s on 4 vCPUs (AMD EPYC)."]}}